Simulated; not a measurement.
{"formula": "Zn2SnO4", "space_group": "P4_122", "property": "point defect", "of": {"defect": "Li on Zn's site", "site": ["Zn", "4a", 0, 0.2249, 0]}, "method": {"name": "HSE06 supercell at one k-point, with the atoms relaxed from where r²SCAN left them after a search in PBEsol, and corrected for its size, with r²SCAN's changes of energy in a larger supercell of 280 atoms", "program": "VASP 6.6.1, with our DFT code for the band gap and the permittivities, and pydefect 0.10.1 for the correction", "known_error": "Only two deep acceptors' levels were checked, which were 0.06 and 0.13 eV deeper than measured; it binds localised holes less deeply than our study in r²SCAN, by up to 2 eV in the widest gaps; those tests had no larger supercell and no relaxation in the hybrid."}, "notes": ["This Li has no valence electron left to give once the defect's charge is −1, so at +1 the further holes are on the host's atoms, some of which may have formed a new bond. Only the nearest neighbours are listed, so longer bonds may be left out. An element's sites are numbered in the order in which the structure lists them.", "The remaining notes are on the crystal's structure and ground state.", "The gap of an oxide of Zn, Cd, In or tetravalent Sn in r²SCAN is often half the real one."], "caution": "Some of these results are doubtful; see the notes after them.", "structure": {"cell": {"a": 6.133, "c": 8.615}, "sites": [["Zn", "4a", 0, 0.2249, 0], ["Zn", "4c", 0.2538, 0.2538, 0.375], ["Sn", "4b", 0.5, 0.234, 0], ["O", "8d", 0.0102, 0.2554, 0.7561], ["O", "8d", 0.2574, 0.4776, 0.9901]], "relaxed_in": "r²SCAN", "starting_structure": "a calculated one from the Alexandria database"}, "values": {"host_band_gap_eV": 3.32, "stable_charges": null, "transition_levels": [{"charges": "+1/-1", "above_valence_band_eV": null, "below_conduction_band_eV": null}]}, "ground_state": {"method": "r²SCAN", "program": "our DFT code", "energy_above_hull_meV_per_atom": 8, "magnetic_order": "none"}, "notes_on_the_results": {"notes": ["Charges from +1 to −1 were calculated, in a supercell of 112 atoms whose images lie 12.2 Å apart. There, at one mean-value k-point, away from Γ, VASP relaxed 30 defect structures with PBEsol, and then, with r²SCAN, the best at each charge that the defect held. A relaxation stops, often at its first step in the second functional, once it is predicted to gain under 4 meV more in the first or 8 meV in the second, and that gain is counted. One that runs out of steps may have up to 50 meV left. The size correction (after Kumagai and Oba) uses a static permittivity of 11.0. Each of two sites of Zn had its own search through the charges. The numbers here are for the site Zn1, on which the defect costs least in r²SCAN, to within 0.05 eV, at a charge of 0.", "VASP then relaxed the perfect cell and four of the defect's structures in HSE06, on the same lattice. The perfect cell's atoms moved by up to 0.02 Å, which gained 0.12 eV, and the defect's structures were given the same moves beforehand. The valence-band top is the perfect cell's highest level, moved by r²SCAN's step from its k-point to the true top. The gap of 3.32 eV is HSE06's by our DFT code on r²SCAN's structure, plus the 0.06 eV by which relaxing widened it at the cell's k-point. These values leave out spin–orbit coupling, which hardly changes the ground state's gap.", "With r²SCAN, VASP also relaxed the states that are stable or nearly so in a larger supercell, of 280 atoms whose images lie 16.2 Å apart, and corrected them likewise. That changed their energies by −0.02 eV at +1, +0.01 eV at 0 and −0.02 eV at −1. HSE06 wasn't run in that cell, and its energies at those charges are given the same changes.", "As the Fermi level rises through the gap, the defect's charge seems to go from +1 to −1. (+1/−1) isn't settled: at a charge of 0, the study in r²SCAN, with self-interaction taken out, traps its hole, and the hybrid binds it less than that study does, and by under 0.6 eV if at all, starting from a structure from that study. Whatever that state's energy, the charges +1 and −1 cross 0.60 eV above the valence-band top and 2.71 eV below the conduction-band bottom, so the acceptor level is at least that deep. The charge of +1 may not be stable at all, since the state at a charge of 0 may lie lower.", "Counting from the valence-band top, the study from r²SCAN's energies, in HSE06's gap of 3.26 eV on r²SCAN's structure, has (+1/0) unsettled at 0.20 eV; (0/−1) at 0.88 eV. That study's energy at a charge of 0 isn't plain r²SCAN's, whose self-interaction tends to spread a carrier. The trapped hole's energy is taken from its orbital, as calculated in the same structure without that carrier.", "At a charge of −1, it has 6 O at 2.04 to 2.28 Å, where Zn had 6 O at 2.05 to 2.22 Å. At a charge of +1, it has 6 O at 1.93 to 2.41 Å, where Zn had 6 O at 2.05 to 2.22 Å, and lies 0.3 Å off the site, and 2 O atoms have moved 0.8 to 0.9 Å off their sites.", "The defect's own relaxation in HSE06 gained 0.06 eV at +1 and 0.00 eV at −1. With self-interaction taken out, the study in r²SCAN traps a hole 0.88 eV from the valence-band top, at a charge of 0. Methods can differ by half an eV or more on such a carrier, even on one structure.", "The levels on the other site are only for information, and are from r²SCAN's energies in the first supercell, counted from HSE06's valence-band top. On Zn2 it costs 0.23 eV more in mid-gap, and has (0/−1) at 0.92 eV.", "These further numbers aren't settled. A state at a charge of 0 isn't counted, since a carrier is bound less than in r²SCAN with its self-interaction taken out. If it is counted, then by HSE06's own states, at +1, 0 and −1, the metastable (0/−1) lies 0.44 eV above the valence-band top.", "HSE06 often makes so wide a gap too narrow, by a few tenths of an eV or, in the widest, by over 2 eV, so levels may lie further from one edge or both than is given, and one just inside the true gap may be missed."]}, "run_times": {"this_property": ["Our DFT code, HSE06 single point with band energies (28 atoms, 32 k-points, bands at 2 k-points): 2.3 min on 16 vCPUs (AMD EPYC).", "Our DFT code, r²SCAN single point with band energies (28 atoms, 64 k-points, bands at 4 k-points): 20 s on 4 vCPUs (AMD EPYC).", "Our DFT code, r²SCAN DFPT Γ-point phonons, permittivity and Born charges with their ground state (28 atoms, 54 k-points, further k-points of its own for the field's response): 2.7 min on 16 vCPUs (AMD EPYC).", "pydefect, finite-size charge corrections, 43 runs: 2 to 3 s each on 4 vCPUs, summing to 1.8 min.", "Its runs, timed or not, include those on the perfect crystal, and the semilocal search for the defect's structures."]}}